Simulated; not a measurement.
{"formula": "Ta2VB2", "space_group": "P4/mbm", "property": "orbital make-up of the electronic states", "method": {"name": "r²SCAN, with Löwdin's projections of the states", "program": "our DFT code", "known_error": "In our tests on 61 crystals, our DFT code and VASP agreed within 0.05 eV on a centre and 1 point on a share nine times in ten, but another choice of orbitals often changes a share by 10 to 60% of itself, and typically moves a centre by 0.1 eV, or by 0.3 for an early metal's d and 0.7 for a metal's p."}, "notes": ["Our DFT code projects the states on free atoms' orbitals, made orthogonal by Löwdin's method, and our own script averages over energy, so counts and shares are approximate.", "A shell's centre is the mean energy of the middle 80% of its filled states, over all its element's atoms, and its marks are the means around their 10% and 90% points. Its count includes its share of the bonds, so a formally empty shell has one too.", "Energies are from the Fermi level, and states are counted down to −17 eV. A shell may have gaps between its marks, so its centre is a mean and needn't be a level. Weight in a distant band can pull a mark far out, and the centre too.", "Densities of states are of both spins, and are converged to about 5%, except beside narrow peaks and in dips. Those at the Fermi level are averaged over about 0.1 eV, so beside a steep edge they take in its tail.", "The rest of the states lies in shells that aren't named, such as most elements' outer s, or in no orbital, as between the atoms. Most metals' empty p shells aren't projected on, so their neighbours' counts and shares take in part of that weight.", "These states are calculated without spin–orbit coupling, which would split Ta 5d."], "structure": {"cell": {"a": 5.993, "c": 3.237}, "sites": [["Ta", "4g", 0.1805, 0.6805, 0], ["V", "2b", 0, 0, 0.5], ["B", "4h", 0.3902, 0.8902, 0.5]], "relaxed_in": "r²SCAN", "starting_structure": "a calculated one from the Open Quantum Materials Database"}, "values": {"filled_shells": {"Ta 5d": {"electrons_per_atom": 3.9, "centre_eV": -2.84, "lower_mark_eV": -6.8, "upper_mark_eV": -0.8}, "V 3d": {"electrons_per_atom": 3.9, "centre_eV": -1.6, "lower_mark_eV": -4.2, "upper_mark_eV": -0.4}, "B 2p": {"electrons_per_atom": 2.6, "centre_eV": -3.67, "lower_mark_eV": -7.2, "upper_mark_eV": -1.6}}, "states_at_the_fermi_level_per_eV_per_atom": 0.29, "mean_states_per_eV_per_atom_in_ranges_from_the_fermi_level": {"−1.5 to 0 eV": 0.63, "−0.3 to 0 eV": 0.33, "0 to 0.3 eV": 0.25, "0 to 1.5 eV": 0.29}, "shares_at_the_fermi_level_percent": {"V 3d": 48, "Ta 5d": 34, "B 2p": 9, "the rest": 8}, "states_at_the_fermi_level_per_eV_per_atom_of_its_element": {"Ta 5d": 0.24, "V 3d": 0.69, "B 2p": 0.068}}, "ground_state": {"method": "r²SCAN", "program": "our DFT code", "energy_above_hull_meV_per_atom": 0, "magnetic_order": "none"}, "notes_on_the_results": {"notes": ["Within 1.5 eV of the Fermi level the density of states, per eV and atom and averaged over about 0.1 eV, is highest (0.86) at −0.75 eV. Within 1.5 eV of the Fermi level it is lowest (0.23) at +0.20 eV."]}, "run_times": {"this_property": ["Our DFT code, r²SCAN single point with density of states (10 atoms, 396 k-points, 2,420-point k-mesh for the density of states): 17 s on 16 vCPUs (AMD EPYC)."]}}